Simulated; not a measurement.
{"formula": "Nb2Ru5AlSi2", "space_group": "P4/mbm", "property": "orbital make-up of the electronic states", "method": {"name": "r²SCAN, with Löwdin's projections of the states", "program": "our DFT code", "known_error": "In our tests on 61 crystals, our DFT code and VASP agreed within 0.05 eV on a centre and 1 point on a share nine times in ten, but another choice of orbitals often changes a share by 10 to 60% of itself, and typically moves a centre by 0.1 eV, or by 0.3 for an early metal's d and 0.7 for a metal's p."}, "notes": ["Our DFT code projects the states on free atoms' orbitals, made orthogonal by Löwdin's method, and our own script averages over energy, so counts and shares are approximate.", "A shell's centre is the mean energy of the middle 80% of its filled states, over all its element's atoms, and its marks are the means around their 10% and 90% points. Its count includes its share of the bonds, so a formally empty shell has one too.", "Energies are from the Fermi level, and states are counted down to −12 eV, or −17 for Nb 4d, Al 3p and Si 3p. A shell may have gaps between its marks, so its centre is a mean and needn't be a level. Weight in a distant band can pull a mark far out, and the centre too.", "Densities of states are of both spins, and are converged to about 5%, except beside narrow peaks and in dips. Those at the Fermi level are averaged over about 0.1 eV, so beside a steep edge they take in its tail.", "The rest of the states lies in shells that aren't named, such as most elements' outer s, or in no orbital, as between the atoms. Most metals' empty p shells aren't projected on, so their neighbours' counts and shares take in part of that weight."], "values": {"filled_shells": {"Nb 4d": {"electrons_per_atom": 4.0, "centre_eV": -2.68, "lower_mark_eV": -5.5, "upper_mark_eV": -0.6}, "Ru 4d": {"electrons_per_atom": 7.5, "centre_eV": -3.02, "lower_mark_eV": -5.7, "upper_mark_eV": -1.1}, "Al 3p": {"electrons_per_atom": 2.1, "centre_eV": -3.52, "lower_mark_eV": -6.4, "upper_mark_eV": -1.3}, "Si 3p": {"electrons_per_atom": 2.6, "centre_eV": -4.94, "lower_mark_eV": -6.9, "upper_mark_eV": -2.1}}, "states_at_the_fermi_level_per_eV_per_atom": 0.27, "mean_states_per_eV_per_atom_in_ranges_from_the_fermi_level": {"−1.5 to 0 eV": 0.7, "−0.3 to 0 eV": 0.37, "0 to 0.3 eV": 0.24, "0 to 1.5 eV": 0.71}, "shares_at_the_fermi_level_percent": {"Ru 4d": 47, "Nb 4d": 41, "Si 3p": 4, "Al 3p": 2, "the rest": 7}, "states_at_the_fermi_level_per_eV_per_atom_of_its_element": {"Nb 4d": 0.55, "Ru 4d": 0.25, "Al 3p": 0.043, "Si 3p": 0.056}}, "structure": {"cell": {"a": 9.635, "c": 3.078}, "sites": [["Nb", "4g", 0.1744, 0.6744, 0], ["Ru", "2c", 0, 0.5, 0.5], ["Ru", "8j", 0.0642, 0.2054, 0.5], ["Al", "2a", 0, 0, 0], ["Si", "4g", 0.3708, 0.8708, 0]], "relaxed_in": "r²SCAN", "starting_structure": "a calculated one from the Alexandria database"}, "ground_state": {"method": "r²SCAN", "program": "our DFT code", "energy_above_hull_meV_per_atom": 83, "magnetic_order": "none"}, "notes_on_the_results": {"notes": ["Within 1.5 eV of the Fermi level the density of states, per eV and atom and averaged over about 0.1 eV, is highest (1.23) at −1.25 eV. Within 1.5 eV of the Fermi level it is lowest (0.21) at +0.10 eV."]}, "run_times": {"this_property": ["Our DFT code, r²SCAN single point with density of states (20 atoms, 192 k-points, 1,029-point k-mesh for the density of states): 54 s on 16 vCPUs (Intel Xeon)."]}}